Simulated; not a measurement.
{"formula": "CuInTiTe3", "space_group": "P2_1/m", "property": "relaxed structure and formation energy", "method": {"name": "r²SCAN+rVV10", "program": "dft", "known_error": "On compounds with a large volume per atom in our tests, it missed measured formation enthalpies by 0.06 eV per atom and volumes by 1.7% on average. Its competing phases and elements may have used any of our builds. Put on one zero, their energies agreed within 0.13 meV per atom in nine of ten, but about one magnetic run in fifty ended in another state."}, "notes": ["A learned potential took the relaxation's first steps, and DFT finished it. No distortion of lower symmetry was looked for, except any that an order of spins or orbitals brings, so the crystal may be unstable against one.", "The values with spin–orbit coupling rest on a further run, with no atom moved. All the others leave it out.", "The hull is built from a list of measured and predicted phases of these elements, in the same method. Most of those were relaxed by a learned potential and then loosely by DFT, which in a few left the potential's cell as it was.", "In our tests the cohesive energies of 22 transition metals missed by 0.4 eV per atom on average, and a compound carries its elements' errors in proportion.", "A label such as Te1 counts that element's sites, in the structure's order.", "Our list of phases has no other structure of this formula, so none was compared.", "r²SCAN+rVV10 puts Cu's and Ag's filled d levels too high, so such a compound's gap is typically 0.6 to 1.1 eV too narrow, and can close."], "caution": "Some of these results are doubtful; see the notes after them.", "values": {"formation_energy_eV_per_atom": -0.494, "energy_above_hull_meV_per_atom": 67, "cohesive_energy_eV_per_atom": 3.7, "band_gap_eV": 0.0, "states_at_fermi_level_per_eV_per_atom": 0.11, "unenhanced_sommerfeld_coefficient_mJ_per_K2_per_mol_of_atoms": 0.26, "density_g_per_cm3": 6.45, "volume_Å3_per_atom": 26.12, "magnetic_order": "none", "formation_energy_with_spin_orbit_eV_per_atom": -0.486, "band_gap_with_spin_orbit_eV": 0.0, "states_at_fermi_level_with_spin_orbit_per_eV_per_atom": 0.12, "dimensions_of_bonding": 3, "is_polar": false, "nearest_neighbours_Å": {"Cu–Te": 2.58, "Ti–Te": 2.69, "In–Te": 3.21}, "neighbours": {"Cu": "4 Te (1 at 2.58, 2 at 2.62 and 1 at 2.65 Å), 2 Cu at 2.74 Å and 2 Ti at 3.09 Å [CuTe₄ tetrahedron, angles 98 to 118°]", "In": "7 Te at 3.21 to 3.69 Å [1 more Te at 4.09 Å]", "Ti": "6 Te at 2.69 to 2.86 Å and 2 Cu at 3.09 Å [TiTe₆ octahedron, angles 77 to 105°]", "Te1": "1 Cu at 2.58 Å, 2 Ti at 2.78 Å and 3 In (2 at 3.33 and 1 at 3.69 Å)", "Te2": "3 Ti (2 at 2.84 and 1 at 2.86 Å) and 2 In at 3.21 Å", "Te3": "3 Cu (2 at 2.62 and 1 at 2.65 Å), 1 Ti at 2.69 Å and 2 In at 3.39 Å"}, "shortest_distances_of_other_pairs_Å": {"In–In": 3.96, "Ti–Ti": 3.96}, "lowest_mixture_of_other_formulas": [{"formula": "TiTe2", "space_group": "P-3m1", "share_of_atoms": 0.5, "formation_energy_eV_per_atom": -0.83, "structure_is_from": "the Materials Project"}, {"formula": "InTe", "space_group": "R3m", "share_of_atoms": 0.333, "formation_energy_eV_per_atom": -0.439, "structure_is_by_analogy": true}, {"formula": "Cu", "share_of_atoms": 0.167}], "energy_above_that_mixture_meV_per_atom": 67}, "structure": {"cell": {"a": 8.587, "b": 3.961, "c": 9.825, "beta": 110.27}, "sites": [["Cu", "2e", 0.0784, 0.25, 0.0951], ["In", "2e", 0.2475, 0.25, 0.7603], ["Ti", "2e", 0.7061, 0.25, 0.6751], ["Te", "2e", 0.0842, 0.25, 0.3597], ["Te", "2e", 0.5433, 0.25, 0.3675], ["Te", "2e", 0.7521, 0.25, 0.9599]], "relaxed_in": "r²SCAN+rVV10", "before_relaxation": {"source": "a calculated one from the Open Quantum Materials Database", "space_group": "P2_1/m", "cell": {"a": 8.522, "b": 3.94, "c": 10.325, "beta": 111.92}, "sites": [["Cu", "2e", 0.0775, 0.25, 0.1028], ["In", "2e", 0.2801, 0.25, 0.7855], ["Ti", "2e", 0.7124, 0.25, 0.6754], ["Te", "2e", 0.0706, 0.25, 0.3511], ["Te", "2e", 0.5462, 0.25, 0.377], ["Te", "2e", 0.7459, 0.25, 0.9457]]}}, "notes_on_the_results": {"notes": ["The states at the Fermi level are averaged over about 0.1 eV. Its bands overlap so little that this average may be what gives it most of them, so they and the Sommerfeld coefficient are only rough.", "Through its 4 Te, Cu shares edges with 2 Cu, 3 In and 2 Ti, and corners with 2 Cu (Cu–Te–Cu 98°), 3 In and 1 Ti. Through its 7 Te, In shares faces with 2 In, edges with 3 Cu, 2 In and 4 Ti, and corners with 3 Cu and 6 Ti. Through its 6 Te, Ti shares edges with 2 Cu, 4 In and 4 Ti, and corners with 1 Cu and 6 In.", "The formation energy is relative to fcc Cu, fcc In, ω-Ti (lower in r²SCAN+rVV10 than its usual form) and trigonal Te.", "No lower state came from starting with parallel or opposed spins.", "It has no gap, as the valence and conduction bands overlap, by at least 0.09 eV.", "With spin–orbit coupling it has no gap, as the valence and conduction bands overlap by at least 0.07 eV. Without it there is none, as they overlap by at least 0.09 eV. The two overlaps come from different k-points, so a change in them needn't all be the coupling's."]}, "run_times": {"relaxation_and_ground_state": ["The learned potential PET-MAD, first guess at the structure, which DFT may not use (12 atoms): 11 s on 4 vCPUs (AMD EPYC).", "r²SCAN+rVV10 single point (12 atoms, 32 k-points, spin-polarised): 24 s on 4 vCPUs (Intel Xeon).", "r²SCAN+rVV10 single point, 12 runs: from 5 s (12 atoms, 120 k-points, light settings) to 61 s (24 atoms, 60 k-points, spin-polarised, light settings) on 16 vCPUs, summing to 4.0 min.", "r²SCAN+rVV10 relaxation, 3 runs (12 atoms): from 7 s (60 k-points, 2 steps) to 40 s (280 k-points, 4 steps) on 16 vCPUs, summing to 63 s.", "r²SCAN+rVV10 single point with band energies, 2 runs (12 atoms, 144 k-points): 11 s (bands at 37 k-points) and 14 s (bands at 234 k-points) on 16 vCPUs (AMD EPYC).", "r²SCAN+rVV10 single point with density of states (12 atoms, 70 k-points, 560-point k-mesh for the density of states): 18 s on 16 vCPUs (AMD EPYC).", "r²SCAN+rVV10+SOC single point with density of states (12 atoms, 70 k-points, 560-point k-mesh for the density of states): 3.9 min on 16 vCPUs (AMD EPYC).", "r²SCAN+rVV10+SOC single point with band energies (12 atoms, 70 k-points, bands at 14 k-points): 38 s on 16 vCPUs (Intel Xeon).", "Together these used 2.8 vCPU-hours."]}}